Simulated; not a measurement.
{"material": "amorphous SiO₂/largely crystalline HfO₂ with an oxide layer of 75% Ho and 25% Nb", "family": "dipole layers between amorphous silica and largely crystalline hafnia", "design": {"dopant": "Nb", "codopant": "Ho", "share": 75}, "added_cations_1e14_per_cm2": {"Ho": 5.44, "Nb": 1.81}, "method": "Learned potentials made this structure. NEP89 quenched the two films, and PET-MAD relaxed them, and then, with every mass set to 25 u, melted the middle of the stack at 5000 K, held it at 3200 K for 4.5 ps, cooled it to 1400 K in 9 ps and then to 100 K, and relaxed it. r²SCAN in our DFT code at 500 eV (PAW, Γ point, dipole correction) then relaxed it for up to 12 steps, towards 0.12 eV/Å. Atoms tagged 0 stayed where the potentials put them, and those tagged 2 moved as one body. The undoped stacks' and crystalline oxides' values were calculated beforehand in our DFT code, with the same PAW files. A threshold shift is the vacuum step of a blank, which is the same stack with a layer of HfO₂, less this stack's. The learned potential is poor for open 4f shells, so it melted Y in place of Ho, and only the DFT relaxation tells the two apart. There Ho is trivalent, with its 4f electrons held in the core, so their levels are left out of the gap.", "check_against_measurements": "This method missed its check: for six elements, differences between mean shifts were 0.32 V off, where 0.25 was allowed and predicting no change gives 0.44. That supports a large change's direction, and not its size. The other quantities are unchecked. No measured shift was compared for Ho. No measured shift was compared for Nb.", "limits": "There is no silicon channel, gate metal or fixed charge, and the layer was put at the interface by hand. The potentials have no explicit long-range electrostatics. PET-MAD's energies favour large dipoles more than r²SCAN's do, so it probably exaggerates differences between layers. The slab's free faces can set its gap. The melt's height is fixed by an assumed volume for each oxide, which the added thickness mostly repeats.", "note": "This is one small glass. Its step scatters from glass to glass by 0.6 to 1.2 V, depending on the layer, so only the mean of many is a prediction. A state's shares are as our DFT code divides it among the atoms, and another division would give other shares.", "caution": "Some of these results are doubtful; see the notes after them.", "zero_of_the_shifts": "The blank only adds HfO₂ to HfO₂, which should shift nothing, yet its vacuum step lies 0.26 ± 0.05 V from that of the stack with no layer, for an unknown cause. So the zero of these shifts is unsure by about that much, and those from the blank were mostly more negative than the measured ones.", "threshold_shift_of_all_cells_V": {"mean": -0.393, "standard_error": 0.077, "cells": 127, "mean_from_the_stack_with_no_layer": -0.137}, "r2SCAN": {"vacuum_step_hafnia_less_silica_eV": -2.481, "slab_gap_eV": 2.425, "highest_filled_state_shares": {"O": 0.95, "Si": 0.03, "Hf": 0.0, "Nb": 0.0, "Ho": 0.02}, "lowest_empty_state_shares": {"O": 0.32, "Si": 0.0, "Hf": 0.06, "Nb": 0.62, "Ho": 0.0}, "threshold_shift_V": 1.465, "largest_force_left_eV_per_angstrom": 0.11, "dopants": {"Ho": {"effective_coordination_number": 5.29, "oxygen_bond_angstrom": 2.245, "share_of_its_oxygens_on_Si": 0.5, "share_of_its_oxygens_on_Hf": 0.58}, "Nb": {"effective_coordination_number": 5.32, "oxygen_bond_angstrom": 1.954, "share_of_its_oxygens_on_Si": 0.0, "share_of_its_oxygens_on_Hf": 0.91}}, "Si_O_Si_bridges": 42, "oxygens_on_one_Si": 12, "O_O_bonds": 0}, "structure_from_the_learned_potentials": {"cell_angstrom": [10.5, 10.5, 29.0], "elements": "O Si O O O Si Si Si Si O O Si O O O O Si O O O O O O Si O Si O O O O O Si O O O O Si O O Si O O Si O Si Si O O O Si Si Si Si O Si Si O Si O O O Si Si O O O O O O O O O O Hf O O O Hf Hf Hf O O O Hf O O O O Hf Hf Hf Hf O Hf Hf O O O O O Hf Hf O O O Hf Hf Hf O O O O O O O Hf O O O O O O O Hf O O Hf Hf Hf O O Hf O O O O Hf O O O O O O Hf Nb O O Ho Ho Ho Ho Nb Ho O O O O O O Ho O O O O O O", "tags": "1001110111111100000110001101011101111010101110000101000111010000011100012222111221212111111121221122212122212222111211122112121221112211221122121111111111111111111111", "positions_angstrom": [[5.459, 9.268, 9.419], [4.524, 10.298, 5.67], [1.972, 4.996, 6.216], [3.182, 10.402, 9.622], [2.015, 5.49, 10.679], [2.74, 3.867, 14.632], [3.104, 3.962, 6.787], [9.802, 7.116, 12.107], [5.887, 8.465, 10.759], [1.172, 8.683, 9.864], [0.799, 6.708, 12.666], [1.878, 9.992, 10.502], [0.81, 2.252, 12.463], [7.37, 2.472, 9.728], [4.598, 0.019, 7.308], [3.506, 0.895, 5.007], [0.924, 6.164, 6.682], [7.426, 4.479, 6.064], [9.435, 8.549, 8.38], [9.488, 8.506, 12.788], [7.453, 8.498, 10.95], [1.912, 10.171, 6.612], [0.801, 6.593, 8.251], [9.848, 1.529, 6.015], [9.845, 2.715, 10.372], [7.446, 5.052, 12.293], [3.828, 8.836, 5.446], [8.35, 1.198, 11.93], [4.62, 3.964, 6.119], [2.063, 4.558, 13.315], [4.316, 4.533, 10.784], [0.058, 7.693, 9.233], [3.237, 8.404, 7.965], [3.844, 5.002, 15.159], [7.47, 3.729, 13.243], [3.553, 6.518, 12.505], [0.842, 2.24, 10.838], [7.57, 10.186, 7.264], [10.489, 1.569, 18.17], [2.565, 8.672, 6.49], [0.872, 0.736, 10.275], [9.697, 3.078, 6.421], [4.666, 5.042, 16.58], [5.359, 9.006, 12.24], [4.781, 5.903, 11.544], [2.15, 1.126, 5.89], [9.974, 0.565, 7.328], [9.91, 5.659, 6.298], [6.497, 2.114, 6.651], [2.934, 4.389, 9.862], [7.138, 0.727, 6.08], [8.591, 1.643, 10.394], [8.919, 4.444, 6.769], [8.658, 4.427, 8.388], [4.135, 9.626, 8.593], [7.358, 4.033, 9.286], [5.197, 6.998, 10.469], [2.048, 5.809, 12.287], [6.092, 4.233, 8.266], [2.238, 9.894, 12.052], [2.488, 2.455, 6.786], [8.942, 10.105, 8.146], [6.124, 3.7, 6.722], [1.508, 7.546, 6.008], [8.492, 1.073, 5.235], [7.314, 4.851, 10.681], [8.733, 0.273, 9.584], [9.857, 6.954, 10.484], [3.309, 4.565, 8.252], [6.03, 0.002, 5.134], [0.724, 1.404, 5.158], [2.102, 3.022, 10.135], [3.628, 2.741, 22.175], [5.378, 3.857, 22.456], [0.132, 5.267, 21.974], [5.372, 5.228, 23.925], [5.447, 6.584, 19.944], [7.082, 0.249, 19.815], [8.866, 2.889, 18.602], [7.131, 1.274, 23.566], [7.129, 0.018, 21.984], [5.32, 9.366, 20.101], [1.877, 10.478, 23.938], [5.511, 2.884, 18.535], [7.126, 7.991, 22.167], [7.373, 6.953, 18.283], [1.868, 9.378, 20.412], [1.85, 6.748, 20.295], [5.562, 7.921, 18.318], [3.615, 0.38, 19.864], [8.983, 8.178, 18.689], [3.636, 5.561, 19.87], [3.617, 5.268, 21.974], [0.165, 5.443, 19.843], [8.882, 3.856, 22.459], [8.875, 5.231, 23.926], [3.863, 4.53, 17.986], [5.244, 4.078, 20.237], [8.884, 10.478, 23.936], [5.379, 10.479, 23.939], [5.376, 9.109, 22.466], [7.24, 5.572, 19.865], [3.625, 0.017, 21.982], [3.029, 9.682, 18.281], [0.131, 2.741, 22.177], [3.622, 6.519, 23.56], [1.879, 3.858, 22.463], [0.162, 0.38, 19.894], [0.13, 0.019, 21.978], [0.125, 7.993, 22.17], [5.382, 2.421, 23.986], [1.871, 7.672, 23.989], [8.937, 4.124, 20.339], [8.995, 6.689, 20.112], [5.407, 1.432, 20.051], [3.63, 1.272, 23.566], [0.297, 7.006, 18.326], [0.254, 9.435, 18.455], [6.713, 8.92, 14.674], [1.881, 2.421, 23.993], [5.376, 7.669, 23.988], [5.254, 6.513, 16.718], [3.8, 1.698, 18.104], [7.124, 6.522, 23.555], [7.133, 1.601, 18.152], [7.121, 5.267, 21.97], [3.658, 0.106, 16.55], [8.877, 9.109, 22.462], [0.131, 1.27, 23.566], [8.961, 9.919, 16.507], [7.216, 9.417, 18.245], [6.908, 10.262, 16.104], [7.133, 2.742, 22.172], [8.872, 7.671, 23.987], [9.304, 2.343, 16.071], [1.972, 4.233, 20.109], [1.874, 9.109, 22.463], [3.624, 7.992, 22.176], [1.882, 1.42, 19.96], [3.39, 9.722, 14.748], [1.875, 5.229, 23.936], [8.88, 2.422, 23.993], [8.844, 9.382, 20.296], [0.124, 6.523, 23.56], [1.818, 8.121, 18.932], [7.218, 4.14, 18.475], [1.794, 3.526, 15.864], [7.735, 9.645, 12.758], [4.743, 8.182, 14.134], [5.813, 2.636, 14.56], [9.211, 2.297, 13.645], [10.247, 0.753, 16.268], [2.017, 0.696, 13.68], [5.645, 3.731, 16.455], [8.851, 1.43, 20.064], [3.566, 2.523, 14.122], [10.407, 0.587, 14.38], [5.147, 9.196, 16.781], [1.728, 0.773, 16.259], [1.827, 2.961, 18.008], [5.972, 5.742, 12.665], [3.453, 7.206, 18.484], [7.426, 1.066, 14.494], [8.745, 5.939, 12.624], [10.435, 4.192, 18.292], [5.324, 1.075, 15.973]]}, "structure_after_r2SCAN": {"cell_angstrom": [10.5, 10.5, 29.0], "elements": "O Si O O O Si Si Si Si O O Si O O O O Si O O O O O O Si O Si O O O O O Si O O O O Si O O Si O O Si O Si Si O O O Si Si Si Si O Si Si O Si O O O Si Si O O O O O O O O O O Hf O O O Hf Hf Hf O O O Hf O O O O Hf Hf Hf Hf O Hf Hf O O O O O Hf Hf O O O Hf Hf Hf O O O O O O O Hf O O O O O O O Hf O O Hf Hf Hf O O Hf O O O O Hf O O O O O O Hf Nb O O Ho Ho Ho Ho Nb Ho O O O O O O Ho O O O O O O", "tags": "1001110111111100000110001101011101111010101110000101000111010000011100012222111221212111111121221122212122212222111211122112121221112211221122121111111111111111111111", "positions_angstrom": [[5.45, 9.225, 9.398], [4.524, 10.298, 5.67], [1.972, 4.996, 6.216], [3.19, 10.442, 9.586], [2.072, 5.568, 10.564], [2.805, 3.747, 14.305], [3.104, 3.962, 6.787], [9.853, 7.115, 12.064], [5.949, 8.362, 10.665], [1.17, 8.694, 9.767], [0.84, 6.69, 12.636], [1.864, 9.992, 10.401], [0.821, 2.187, 12.393], [7.368, 2.486, 9.721], [4.598, 0.019, 7.308], [3.506, 0.895, 5.007], [0.924, 6.164, 6.682], [7.426, 4.479, 6.064], [9.435, 8.549, 8.38], [9.571, 8.54, 12.675], [7.524, 8.394, 10.77], [1.912, 10.171, 6.612], [0.801, 6.593, 8.251], [9.848, 1.529, 6.015], [9.873, 2.743, 10.294], [7.503, 5.065, 12.254], [3.828, 8.836, 5.446], [8.422, 1.227, 11.872], [4.62, 3.964, 6.119], [2.089, 4.474, 13.045], [4.327, 4.479, 10.791], [0.055, 7.685, 9.203], [3.237, 8.404, 7.965], [3.891, 4.896, 14.804], [7.592, 3.701, 13.139], [3.595, 6.516, 12.445], [0.854, 2.238, 10.768], [7.57, 10.186, 7.264], [10.789, 1.583, 17.832], [2.565, 8.672, 6.49], [0.87, 0.746, 10.179], [9.697, 3.078, 6.421], [4.819, 5.0, 16.126], [5.492, 8.896, 12.156], [4.815, 5.863, 11.509], [2.15, 1.126, 5.89], [9.974, 0.565, 7.328], [9.91, 5.659, 6.298], [6.497, 2.114, 6.651], [2.958, 4.394, 9.84], [7.138, 0.727, 6.08], [8.621, 1.679, 10.339], [8.919, 4.444, 6.769], [8.658, 4.427, 8.388], [4.135, 9.626, 8.593], [7.358, 4.044, 9.268], [5.253, 6.901, 10.39], [2.093, 5.836, 12.175], [6.092, 4.233, 8.266], [2.206, 9.805, 11.936], [2.488, 2.455, 6.786], [8.942, 10.105, 8.146], [6.124, 3.7, 6.722], [1.508, 7.546, 6.008], [8.492, 1.073, 5.235], [7.344, 4.876, 10.652], [8.722, 0.274, 9.582], [9.905, 6.91, 10.456], [3.309, 4.565, 8.252], [6.03, 0.002, 5.134], [0.724, 1.404, 5.158], [2.113, 3.044, 10.127], [3.817, 2.688, 21.708], [5.567, 3.805, 21.99], [0.32, 5.215, 21.508], [5.56, 5.176, 23.458], [5.646, 6.523, 19.477], [7.274, 0.239, 19.394], [9.063, 2.828, 18.063], [7.32, 1.222, 23.099], [7.318, -0.035, 21.517], [5.482, 9.317, 19.716], [2.066, 10.425, 23.471], [5.694, 2.842, 18.076], [7.314, 7.939, 21.7], [7.547, 6.932, 17.786], [1.994, 9.312, 19.951], [2.034, 6.716, 19.827], [5.734, 7.876, 17.896], [3.83, 0.363, 19.446], [9.149, 8.209, 18.115], [3.828, 5.519, 19.416], [3.805, 5.216, 21.508], [0.325, 5.433, 19.365], [9.071, 3.803, 21.992], [9.064, 5.178, 23.46], [4.056, 4.509, 17.551], [5.406, 4.019, 19.78], [9.072, 10.426, 23.469], [5.568, 10.426, 23.472], [5.565, 9.056, 22.0], [7.472, 5.535, 19.384], [3.814, -0.036, 21.516], [3.275, 9.623, 17.895], [0.32, 2.688, 21.71], [3.811, 6.467, 23.093], [2.068, 3.806, 21.996], [0.378, 0.349, 19.468], [0.319, -0.034, 21.512], [0.313, 7.94, 21.703], [5.571, 2.368, 23.519], [2.06, 7.619, 23.523], [9.128, 4.106, 19.877], [9.183, 6.67, 19.587], [5.611, 1.403, 19.63], [3.819, 1.219, 23.099], [0.487, 7.043, 17.847], [0.513, 9.515, 17.897], [6.977, 8.872, 14.417], [2.07, 2.368, 23.526], [5.565, 7.616, 23.521], [5.383, 6.496, 16.177], [3.959, 1.689, 17.723], [7.312, 6.469, 23.088], [7.289, 1.534, 17.706], [7.31, 5.214, 21.504], [3.844, 0.056, 16.166], [9.065, 9.056, 21.996], [0.319, 1.217, 23.1], [9.114, 9.656, 16.296], [7.287, 9.38, 17.877], [7.089, 10.25, 15.793], [7.321, 2.689, 21.705], [9.061, 7.618, 23.52], [9.392, 2.116, 15.951], [2.157, 4.198, 19.65], [2.063, 9.056, 21.996], [3.813, 7.939, 21.709], [2.1, 1.373, 19.614], [3.554, 9.65, 14.429], [2.064, 5.176, 23.47], [9.069, 2.369, 23.526], [9.088, 9.339, 19.786], [0.313, 6.47, 23.093], [2.023, 8.084, 18.463], [7.41, 4.092, 18.015], [1.874, 3.368, 15.534], [7.82, 9.632, 12.495], [4.987, 8.064, 14.096], [5.897, 2.536, 14.176], [9.314, 2.248, 13.581], [10.462, 0.506, 16.097], [2.074, 0.62, 13.498], [5.821, 3.712, 16.006], [9.036, 1.393, 19.578], [3.651, 2.416, 13.8], [10.47, 0.45, 14.235], [5.306, 9.111, 16.324], [1.893, 0.628, 15.924], [2.031, 2.944, 17.678], [6.004, 5.702, 12.647], [3.635, 7.146, 18.012], [7.549, 1.03, 14.254], [8.763, 5.99, 12.612], [10.615, 4.189, 17.826], [5.478, 1.062, 15.669]]}, "notes_on_the_results": {"known_limit": "Where our DFT code holds a lanthanide's 4f shell in the core, it uses pslibrary's PAW files with an added f projector. That projector was set by agreement with VASP, so a repeat in VASP isn't wholly independent. "}, "run_times": ["melt and quench of 2 cells with the learned potential PET-MAD, 64 runs (166 atoms): 2,017 to 4,886 s each on 4 vCPUs (AMD EPYC, Intel Xeon).", "r²SCAN relaxation in our DFT code, 128 runs (166 atoms): 128 to 1,450 s each on 16 vCPUs (AMD EPYC, Intel Xeon).", "HSE06 single point in our DFT code, 4 runs (166 atoms): 413 to 630 s each on 16 vCPUs (AMD EPYC)."]}